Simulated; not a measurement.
{"property": "binding energies and charge levels of a defect pair", "host": "silicon", "formula": "Si", "space_group": "Fd-3m", "defect": "Se on a site of Si next to a vacancy of Si", "symbol": "Se_Si–v_Si", "method": "The defects' values and the gaps are calculated by DFT, and not measured. The main ones are the hybrid HSE06's, with r²SCAN's beside them where those were obtained. The program is the DFT code, a plane-wave PAW code, at 420 eV, with one mean-value k-point in each supercell. In every functional the cell is held at r²SCAN's lattice, and the host's sites and the distances between them are r²SCAN's. At each charge r²SCAN relaxed many starts in the small cell (sites, bonds made or broken, spins and random moves), and the best of those in the main cell. HSE06 then relaxed the best few at the charges that might be stable, with further starts where a carrier might settle on one atom. In the main cell the lowest states' energies add r²SCAN's change from that k-point to a 2×2×2 mesh. Charged cells have Kumagai and Oba's correction (Phys. Rev. B 89, 195205), by our own code, with the static permittivity. Band edges are the perfect crystal's in the same functional, a hybrid's from a coarse mesh plus r²SCAN's change to a fine one, and they aren't shifted to the measured gap. As a check of the size, r²SCAN's lowest structures were relaxed again in the large cell. There is no spin–orbit coupling, dispersion term or vibrational energy. Each run's spin is collinear and fixed. Open shells with no net spin were tried only on dangling bonds in a covalent crystal, or where some moments had turned over by themselves. Holes on separate anions were mostly tried only with parallel spins, so their net spin is undecided.", "known_error": "Against 60 measured levels of pairs, most of them in Si and none a deep one in an oxide, this method's HSE06 missed by 0.09 eV on average and by at most 0.42, so close levels or spins may be in the wrong order, and 14 of the 60 came out metastable or at or beyond a band's edge. Against 18 measured binding energies HSE06 missed by 0.21 eV on average and by at most 0.74, nearly always binding too strongly. Other functionals' values weren't checked against measurements. Levels in wide-gap oxides and nitrides are probably less sure, since they move with the share of exact exchange. The large cell moved about 95% of r²SCAN's levels and bindings by 0.09 eV or less, though it tends to move a layered host's further. Searching 61 defects again, with three times the random moves, found a lower state in HSE06 for 5 of them, by 0.2 to 0.5 eV, and at 7 of 183 stable charges.", "definitions": "The two parts are nearest neighbours of their kinds of site, and an interstitial lies beside its partner or on an atom beside it. A binding energy is the separate parts' energy less the pair's, so it's positive where they attract. At a fixed charge the parts share it in the cheapest way that their counted states allow, which may leave a hole (h⁺) or an electron (e⁻) to the crystal. At a given Fermi level each has its own stable charge, and electrons come and go at that level. A neutral defect is the lowest of its neutral state and its charged ones with their carriers given to the crystal, at the band's edge or self-trapped. Each charge has the lowest sites, shape and spin that were found for it, so a level may join states on unlike sites. Levels are thermodynamic. Stable charges, structures and unlabelled values are HSE06's. A level at or just beyond an edge is of a localised state, and may lie inside the real gap, above all where HSE06's is too narrow. Another functional's values are for the same charges, from its own valence band, and may lie outside its own gap. They're left out where no such state was obtained in it, or its lowest isn't counted. A state isn't counted if a carrier has over 30% of its weight spread on the far half of the atoms, so shallow, hydrogen-like levels are missing, and such a donor or acceptor shows as charged across the gap. Nor is one in which the host breaks down at an extreme charge, by joining its anions with more holes than the parts bring or by further atoms leaving their sites, though most that have a milder charge's shape do count, as do most pairs with v_O at +2. Such states weren't searched in full. A state's energy is its cell's less the perfect cell's, with its electrons exchanged at the valence band's top and no reservoir for its atoms. Its nearest atoms are in Å from its middle. An atom's moment is the spin in its share of the cell, which can be a neighbour's dangling bond's. A small v is a vacancy.", "notes_with_values_in_HSE06_unless_they_name_another_method": ["Some of these results are doubtful; see the notes after them."], "band_gap_eV": {"HSE06": 1.14, "r2SCAN": 0.77}, "binding_energies": {"at_fixed_charge": [{"reaction": "Se_Si(+1) + v_Si(0) → Se_Si–v_Si(+1)", "binding_eV": {"HSE06": 2.46, "r2SCAN": 2.36, "r2SCAN_in_the_large_cell": 2.36}}, {"reaction": "Se_Si(+1) + v_Si(-1) → Se_Si–v_Si(0)", "binding_eV": {"HSE06": 2.62, "r2SCAN": 2.49, "r2SCAN_in_the_large_cell": 2.49}}, {"reaction": "Se_Si(0) + v_Si(-1) → Se_Si–v_Si(-1)", "binding_eV": {"HSE06": 2.49, "r2SCAN": 2.26, "r2SCAN_in_the_large_cell": 2.25}}], "by_fermi_level_in_HSE06": [{"fermi_level": "the valence band's top", "reaction": "Se_Si(+2) + v_Si(+2) + 3 e⁻ → Se_Si–v_Si(+1)", "binding_eV": {"HSE06": 1.68}}, {"fermi_level": "mid-gap", "reaction": "Se_Si(+1) + v_Si(0) + e⁻ → Se_Si–v_Si(0)", "binding_eV": {"HSE06": 2.48}}, {"fermi_level": "the conduction band's bottom", "reaction": "Se_Si(0) + v_Si(-2) → Se_Si–v_Si(-1) + e⁻", "binding_eV": {"HSE06": 2.34}}], "between_neutral_defects_in_HSE06": {"binding_eV": {"HSE06": 2.81}, "with_their_carriers_in_the_crystal": []}}, "stable_charges_in_HSE06": [1, 0, -1], "charge_transition_levels": [{"transition": "(+1/0)", "above_valence_band_eV": {"HSE06": 0.56, "r2SCAN": 0.32, "r2SCAN_in_the_large_cell": 0.35}, "below_conduction_band_in_HSE06_eV": 0.59}, {"transition": "(0/-1)", "above_valence_band_eV": {"HSE06": 1.03, "r2SCAN": 0.81, "r2SCAN_in_the_large_cell": 0.81}, "below_conduction_band_in_HSE06_eV": 0.12}], "levels_at_or_just_beyond_an_edge_in_HSE06": [{"transition": "(+2/+1)", "above_valence_band_eV": {"HSE06": -0.01, "r2SCAN": -0.12, "r2SCAN_in_the_large_cell": -0.07}, "below_conduction_band_in_HSE06_eV": 1.15}], "parts_alone": {"Se_Si": {"stable_charges_in_HSE06": [2, 1, 0], "charge_transition_levels": [{"transition": "(+2/+1)", "above_valence_band_eV": {"HSE06": 0.54, "r2SCAN": 0.22, "r2SCAN_in_the_large_cell": 0.22}, "below_conduction_band_in_HSE06_eV": 0.61}, {"transition": "(+1/0)", "above_valence_band_eV": {"HSE06": 0.9, "r2SCAN": 0.58, "r2SCAN_in_the_large_cell": 0.57}, "below_conduction_band_in_HSE06_eV": 0.24}]}, "v_Si": {"stable_charges_in_HSE06": [2, 1, 0, -1, -2], "charge_transition_levels": [{"transition": "(+2/+1)", "above_valence_band_eV": {"HSE06": 0.09, "r2SCAN": -0.12, "r2SCAN_in_the_large_cell": -0.12}, "below_conduction_band_in_HSE06_eV": 1.05}, {"transition": "(+1/0)", "above_valence_band_eV": {"HSE06": 0.15, "r2SCAN": 0.06, "r2SCAN_in_the_large_cell": 0.08}, "below_conduction_band_in_HSE06_eV": 1.0}, {"transition": "(0/-1)", "above_valence_band_eV": {"HSE06": 0.71, "r2SCAN": 0.46, "r2SCAN_in_the_large_cell": 0.48}, "below_conduction_band_in_HSE06_eV": 0.43}, {"transition": "(-1/-2)", "above_valence_band_eV": {"HSE06": 0.99, "r2SCAN": 0.79, "r2SCAN_in_the_large_cell": 0.75}, "below_conduction_band_in_HSE06_eV": 0.16}]}}, "states": [{"method": "HSE06, with r²SCAN's change to the finer mesh in its energy", "charge": 2, "stable_for_fermi_levels_eV": null, "net_spin_μB": 0, "structure": "One Se lies on a 4-fold site of Si, with 3 Si at 2.43 Å. A 4-fold site of Si is empty, 2.35 Å from the Se.", "energy_eV": {"HSE06": -4195.331}, "of_which_Kumagai_Oba_correction_eV": 0.315}, {"method": "HSE06, with r²SCAN's change to the finer mesh in its energy", "charge": 1, "stable_for_fermi_levels_eV": [0.0, 0.56], "net_spin_μB": 1, "structure": "One Se lies on a 4-fold site of Si, with 3 Si at 2.43 to 2.44 Å. A 4-fold site of Si is empty, 2.35 Å from the Se. Its largest moments, in μB, are 0.54 on Si.", "energy_eV": {"HSE06": -4195.337}, "of_which_Kumagai_Oba_correction_eV": 0.07, "nearest_atoms": ["Se -0.68 -0.68 0.68", "Si 1.76 -0.35 -2.06", "Si -0.35 1.76 -2.06", "Si 2.08 2.08 0.68", "Si 0.66 -2.10 2.12", "Si -2.10 0.66 2.12", "Si -2.11 -2.11 -0.68"], "next_state_found": {"method": "HSE06, with r²SCAN's change to the finer mesh in its energy", "higher_by_eV": {"HSE06": 0.08}, "net_spin_μB": 1, "structure": "One Se lies on a 4-fold site of Si, with 3 Si at 2.43 Å. A 4-fold site of Si is empty, 2.34 Å from the Se. Its largest moments, in μB, are 0.38 on Si, 0.36 on Si and -0.14 on Si."}}, {"method": "HSE06, with r²SCAN's change to the finer mesh in its energy", "charge": 0, "stable_for_fermi_levels_eV": [0.56, 1.03], "net_spin_μB": 2, "structure": "One Se lies on a 4-fold site of Si, with 3 Si at 2.43 Å. A 4-fold site of Si is empty, 2.31 Å from the Se. Its largest moments, in μB, are 0.38 on Si, 0.38 on Si and 0.38 on Si.", "energy_eV": {"HSE06": -4194.781}, "of_which_Kumagai_Oba_correction_eV": 0, "nearest_atoms": ["Se -0.67 -0.67 0.67", "Si 1.94 -0.52 -1.94", "Si -0.52 1.94 -1.94", "Si 1.94 1.94 0.52", "Si -2.11 -2.11 -0.66", "Si -2.11 0.66 2.11", "Si 0.66 -2.11 2.11"], "next_state_found": {"method": "HSE06, with r²SCAN's change to the finer mesh in its energy", "higher_by_eV": {"HSE06": 0.03}, "net_spin_μB": 0, "structure": "One Se lies on a 4-fold site of Si, with 3 Si at 2.42 to 2.43 Å. A 4-fold site of Si is empty, 2.38 Å from the Se."}}, {"method": "HSE06, with r²SCAN's change to the finer mesh in its energy", "charge": -1, "stable_for_fermi_levels_eV": [1.03, 1.14], "net_spin_μB": 1, "structure": "One Se lies on a 4-fold site of Si, with 3 Si at 2.43 Å. A 4-fold site of Si is empty, 2.32 Å from the Se. Its largest moments, in μB, are 0.25 on Si and 0.24 on Si.", "energy_eV": {"HSE06": -4193.753}, "of_which_Kumagai_Oba_correction_eV": 0.119, "nearest_atoms": ["Se -0.67 0.67 -0.67", "Si 1.95 0.42 1.79", "Si 1.95 -1.80 -0.42", "Si -0.50 -1.86 1.86", "Si -2.11 -0.67 -2.09", "Si -2.11 2.09 0.67", "Si 0.67 2.10 -2.10"]}, {"method": "HSE06, with r²SCAN's change to the finer mesh in its energy", "charge": -2, "stable_for_fermi_levels_eV": null, "net_spin_μB": 0, "structure": "One Se lies on a 4-fold site of Si, with 3 Si at 2.43 Å. A 4-fold site of Si is empty, 2.28 Å from the Se.", "energy_eV": {"HSE06": -4192.411}, "of_which_Kumagai_Oba_correction_eV": 0.424}], "search": {"charges_tried": [-4, -3, -2, -1, 0, 1, 2, 3, 4], "r2SCAN_relaxations_in_the_small_cell": 405, "r2SCAN_relaxations_in_the_main_cell": 82, "HSE06_relaxations": 13}, "host_crystal": {"lattice": "relaxed in r²SCAN", "primitive_cell_Å": ["0.0000 2.7221 -2.7221", "-2.7221 -2.7221 0.0000", "0.0000 2.7221 2.7221"], "atoms_Å": ["Si -2.0415 0.6805 -2.0416", "Si -0.6805 2.0416 2.0416"], "static_permittivity_in_r2SCAN_xx_yy_zz": [11.7, 11.7, 11.7], "supercells": {"small": {"atoms": 64, "nearest_image_Å": 10.9}, "main": {"atoms": 216, "nearest_image_Å": 16.3, "matrix": [[-3, -6, -3], [-3, 0, 3], [-3, 0, -3]], "k_point": [0.23, -0.23, -0.25]}, "large": {"atoms": 512, "nearest_image_Å": 21.8}}}, "notes_on_the_results": {"notes_with_values_in_HSE06_unless_they_name_another_method": ["Se_Si–v_Si(0) has another spin within 0.1 eV, so its spin is undecided.", "v_Si(0) has another spin within 0.1 eV, so its spin is undecided.", "v_Si(-1) has another spin within 0.1 eV, so its spin is undecided.", "v_Si(-2) has more of the host's atoms off their sites than at 0, so its further carriers may be held by the rearranged host as much as by the defect."]}, "run_times": ["search of many r²SCAN relaxations, four at a time, in the small cell, 14 runs (63 to 64 atoms): 543 to 969 s each on 16 vCPUs (AMD EPYC).", "r²SCAN relaxation, in the main cell, 86 runs: 70 to 571 s each on 8 vCPUs (AMD EPYC).", "HSE06 band edges, in the primitive cell (2 atoms): 7 s on 32 vCPUs (AMD EPYC).", "r²SCAN band edges, in the primitive cell, 2 runs (2 atoms): 6 to 14 s each on 32 vCPUs (AMD EPYC).", "HSE06 relaxation, in the main cell, 14 runs: 7 to 22 s each on one H100.", "r²SCAN single point, in the main cell on 2×2×2 k-points, 21 runs: 87 to 292 s each on 16 vCPUs (AMD EPYC, Intel Xeon).", "r²SCAN single point, in the main cell, 8 runs: 72 to 156 s each on 8 vCPUs (AMD EPYC).", "r²SCAN relaxation, in the large cell: 113 s on 32 vCPUs (AMD EPYC).", "r²SCAN relaxation, in the large cell, 4 runs: 9 to 18 s each on one H100."]}